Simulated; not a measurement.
{"formula": "Ba6SnNb4O18", "space_group": "R-3m", "property": "point defect", "of": {"defect": "F on O's site", "site": ["O", "18h", 0.1634, 0.8366, 0.5313]}, "method": {"name": "r²SCAN supercell at one k-point, searched from several starting structures in PBEsol, relaxed in VASP, given its energies by single points in our DFT code, corrected for its size, and set against HSE06's band edges", "program": "VASP 6.6.1 for the supercells' structures, with our DFT code for their energies, our DFT code for the band edges and the permittivity, and pydefect 0.10.1 for the correction", "known_error": "Twenty donors' levels were 0.15 eV from measured ones on average, but the seven deeper than 0.1 eV were 0.4 off and the worst 1.4; formation energies were 0.5 eV off for Schottky and Frenkel pairs, nearly all in halides, and a like calculation of neutral oxygen vacancies was 0.8 eV off. All those tests but the oxygen vacancies' had VASP's energies for the supercells, and not our DFT code's. The cells weren't relaxed again in our DFT code, which would usually change the energies only slightly. A capture's relaxation and emission peak are more sensitive to that."}, "notes": ["Only the nearest neighbours are listed, so longer bonds may be left out. In such a compound of Nb, HSE06's gap may be too wide as well as too narrow, and the levels' depths err with it. The edges' error also passes into the formation energies of charged states, and of those with a shallow or localised carrier.", "The remaining notes are on the crystal's structure and ground state.", "In a wide-gap oxide of Ti, V, Nb, Ta, Mo or W, the gap in r²SCAN is typically 0 to 15% below the measured edge of absorption, by our tests."], "caution": "Some of these results are doubtful; see the notes after them.", "values": {"host_band_gap_eV": 4.76, "stable_charges": [1, 0], "further_charges_may_be_stable": true, "transition_levels": [{"charges": "+1/0", "above_valence_band_eV": 4.05, "below_conduction_band_eV": 0.71, "kind": "electron localised at the defect"}], "formation_energy_with_fermi_level_at_valence_band_top_eV": {"+1": -2.82, "0": 1.24}, "formation_energy_with_fermi_level_in_mid_gap_eV": -0.43, "growth_for_these_energies": {"favours_the_defect": "most", "chemical_potentials_from_elements_at_0_K_eV": {"F": -4.26, "O": -2.8}, "in_equilibrium_with": ["elemental Sn", "solid Ba₅Nb₄O₁₅ from the Materials Project", "solid BaF₂ from the Materials Project", "solid SnO₂ from the Materials Project"]}, "unpaired_electrons": {"+1": 0, "0": 1}, "capture_of_a_carrier": {"charge_before": 0, "captures": "hole", "zero_phonon_line_eV": 4.05, "relaxation_energy_eV": 0.67, "mean_phonon_energy_meV": 73, "huang_rhys_factor": 9.2, "classical_barrier_to_nonradiative_capture_eV": 4.27, "emission_peak_if_radiative_eV": 3.38, "emission_width_at_300_K_eV": 0.55}}, "structure": {"cell": {"a": 5.816, "c": 42.607}, "sites": [["Ba", "6c", 0, 0, 0.086], ["Ba", "6c", 0, 0, 0.1864], ["Ba", "6c", 0, 0, 0.3614], ["Sn", "3a", 0, 0, 0], ["Nb", "6c", 0, 0, 0.2762], ["Nb", "6c", 0, 0, 0.4492], ["O", "18h", 0.1635, 0.8365, 0.6944], ["O", "18h", 0.1636, 0.8364, 0.2521], ["O", "18h", 0.1634, 0.8366, 0.5313]], "relaxed_in": "r²SCAN", "starting_structure": "a calculated one from the Materials Cloud three-dimensional crystals database, as copied in the data set Massive Atomic Diversity"}, "ground_state": {"method": "r²SCAN", "program": "our DFT code", "energy_above_hull_meV_per_atom": 0, "magnetic_order": "none"}, "notes_on_the_results": {"notes": ["Charges from +1 to −1 were calculated, in a supercell of 87 atoms whose images lie 10.1 Å apart. There, at one mean-value k-point, away from Γ, VASP relaxed eleven defect structures with PBEsol, and then, with r²SCAN, the best at each charge that the defect held. A relaxation stops, often at its first step in the second functional, once it is predicted to gain under 4 meV more in the first or 8 meV in the second, and that gain is counted. One that runs out of steps may have up to 50 meV left. The size correction (after Kumagai and Oba) uses a static permittivity of 20 to 37 by axis. Of three sites it is on the one that is lowest at a charge of +1, by 0.41 and 0.49 eV in PBEsol. Its other charges were started only there, and on another site its levels may differ.", "Aligned by the mean electrostatic potential, HSE06's valence-band top lies 0.74 eV below r²SCAN's, and its conduction-band bottom 0.31 eV above r²SCAN's, whose gap is 3.72 eV with the supercell's settings. These values leave out spin–orbit coupling, which narrows the ground state's gap by 0.02 eV. Unless it is said below, a deep level stays put while those edges move, so its depth changes by that edge's shift.", "The formation energies and levels are from single points in our DFT code with r²SCAN, at the same k-point, on the structures that VASP relaxed: the perfect cell's and the defect's at charges of +1, 0 and −1, and also as the trapped electron distorts it. The elements' energies are our DFT code's too, as the chemical potentials are. The structures, the spins, the orbitals that decide which states count and the relaxation that follows a capture are VASP's. So are r²SCAN's own gap and band edges above, and the energy by which the perfect crystal traps a carrier, which therefore compares only roughly with the energies here.", "At the level (+1/0) the electron is localised on and around one Nb (one with 1 F and 5 O neighbours). Its energy is taken from the orbital that it fills, in the distorted cell with that orbital empty, since r²SCAN would spread it out, and moves with the conduction-band bottom from r²SCAN to HSE06. It isn't known whether the defect can turn negative, since no starting structure put a second electron into the first one's distortion.", "At a charge of +1, it has 1 Nb at 2.09 Å and 4 Ba at 2.73 to 2.99 Å, where O had 1 Nb at 1.84 Å and 4 Ba at 2.71 to 2.95 Å. At a charge of 0 the defect has the localised electron. 46% of its orbital is on one Nb, with 30% in all on two more Nb nearby. The first Nb's 5 bonds to O, of 1.84 to 2.21 Å, lengthen by between 0.01 and 0.06 Å, and its bond to F, of 2.09 Å, lengthens by 0.03 Å.", "At a charge of 0 the defect can capture a hole from the valence-band top, which frees 4.05 eV. The atoms then move, by 1.8 amu^½ Å in mass-weighted distance, and give 0.67 eV to phonons, so the emission peaks at 3.38 eV. Of that relaxation, 0.31 eV is the correction for the cell's size, mostly for the ions' polarisation beyond it. The motion and its forces are only those within the cell. By the forces that set off that motion, the phonons' mean energy is 73 meV, and so the Huang–Rhys factor is 9.2. That makes the band 0.52 eV wide at half its height in the cold, and 0.55 eV at 300 K. The two states' parabolas cross 4.3 eV up, which is the classical barrier to capture without light. Any error in HSE06's gap passes into these energies. Stiff modes rule the phonons' mean energy, so the Huang–Rhys factor is a lower bound. The hole is taken from its band's edge, though by this method it first traps itself in this crystal, by 0.61 eV, which would lower the zero-phonon line by as much. In our tests in GaN, this method's emission peaks were 0.15 to 0.9 eV too low.", "At a charge of −1 the extra electrons spread widely from each of the search's usual starting structures that settled in PBEsol, whose conduction band lies too low. A DX centre isn't ruled out.", "By this method an electron also traps itself in the perfect crystal, by 0.57 eV, so no more than the rest of its depth binds it to the defect.", "F₂ and O₂ are taken as no richer than at 1000 K and 1 bar, and all else is at 0 K. With the Fermi level less than 2.82 eV above the valence-band top its energy is below zero, so it would form until it had pushed the Fermi level back. The supercell's shape and volume were held, and the strain around this F reaches its images, so the formation energies may be too high or too low."]}, "run_times": {"this_property": ["Our DFT code, r²SCAN single point (29 atoms, 32 k-points): 14 s on 4 vCPUs (AMD EPYC).", "Our DFT code, HSE06 single point with band energies (29 atoms, 16 k-points, bands at 5 k-points): 3.0 min on 16 vCPUs (AMD EPYC).", "Our DFT code, r²SCAN single point with band energies (29 atoms, 50 k-points, bands at 4 k-points): 18 s on 4 vCPUs (AMD EPYC).", "Our DFT code, r²SCAN DFPT Γ-point phonons, permittivity and Born charges with their ground state (29 atoms, 32 k-points, further k-points of its own for the field's response): 1.8 min on 16 vCPUs (AMD EPYC).", "pydefect, finite-size charge corrections, 15 runs: 2 to 4 s each on 4 vCPUs (AMD EPYC), summing to 41 s.", "Our DFT code, r²SCAN single point, 5 runs (87 atoms, 1 k-point): from 40 s to 91 s (both of those: charged cell) on 4 vCPUs (Intel Xeon), summing to 5.1 min.", "Our DFT code, r²SCAN single point with band energies (29 atoms, 50 k-points, bands at 13 k-points): 47 s on 4 vCPUs (Intel Xeon).", "Its runs, timed or not, include those on the perfect crystal, and any on an element, but not those behind its hull of competing phases."]}}